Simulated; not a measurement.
{"formula": "Pr7Co6Al7", "space_group": "P4/mbm", "property": "plasma frequency and Fermi velocity", "method": {"name": "r²SCAN", "program": "Our DFT code and BoltzTraP2 26.3.1", "known_error": "In our tests on 28 metals, its plasma frequencies missed the measured ones by 13% in the median and were mostly too high, most of all in the magnets Fe and FeSn, at 1.7 and 2.6 times the measured."}, "notes": ["BoltzTraP2 interpolated the bands from 762 irreducible k-points. The sums over the Fermi surface are at 300 K, without spin–orbit coupling. The plasma frequency is Drude's, unscreened. All electrons are taken to have one mean free path λ, which isn't calculated. Correlations that make electrons heavier are left out.", "These are the figures of the magnetic order that is given, and can change much with that order.", "The remaining notes are on the crystal's structure and ground state.", "Pr is calculated as trivalent, with its 4f electrons held in the core, so their moment and levels are left out. Its PAW file is pslibrary's, regenerated with an added f projector that was set by agreement with VASP.", "r²SCAN puts the magnetic metals Cr, Fe and Co too low in energy beside many of their compounds, so one that has been made can seem unstable, most of all where that element is among its competing phases.", "r²SCAN can give a metal moments that are too large, or that the real one lacks, and can choose the wrong order."], "caution": "The crystal's structure or ground state is in some doubt; see the notes after the results.", "structure": {"cell": {"a": 13.943, "c": 4.213}, "sites": [["Pr", "2a", 0, 0, 0], ["Pr", "4h", 0.133, 0.633, 0.5], ["Pr", "8i", 0.0451, 0.2613, 0], ["Co", "4h", 0.4272, 0.9272, 0.5], ["Co", "8i", 0.169, 0.7879, 0], ["Al", "2d", 0, 0.5, 0], ["Al", "4h", 0.2876, 0.7876, 0.5], ["Al", "8j", 0.1017, 0.8602, 0.5]], "relaxed_in": "r²SCAN", "starting_structure": "a measured one from the Crystallography Open Database"}, "values": {"plasma_frequency_eV": 1.05, "rms_fermi_velocity_1e5_m_per_s": 1.34, "resistivity_times_mean_free_path_1e-16_ohm_m2": 65.2, "lowest_plasma_frequency_eV": 1.03, "highest_plasma_frequency_eV": 1.09, "resistivity_times_mean_free_path_along_best_axis_1e-16_ohm_m2": 62.6, "resistivity_times_mean_free_path_along_worst_axis_1e-16_ohm_m2": 66.6}, "ground_state": {"method": "r²SCAN", "program": "our DFT code", "energy_above_hull_meV_per_atom": 84, "magnetic_order_without_4f_moments": "antiferromagnetic"}, "notes_on_the_results": {"notes": ["The plasma frequency is 1.03 eV in the ab plane and 1.09 along c, with a root mean square of 1.05. On their own k-mesh, these sums have 0.48 states per eV and atom at the Fermi level.", "The resistivity times λ is 66.6 × 10⁻¹⁶ Ω m² in the ab plane and 62.6 along c, with a harmonic mean of 65.2.", "The remaining notes are on the crystal's structure and ground state.", "In its magnetic order, a distortion shifts atoms by up to 0.02 Å, which is averaged out in the structure that is given."]}, "run_times": {"this_property": ["Our DFT code, r²SCAN single point with band energies, 25 runs (80 atoms, 96 k-points, spin-polarised): from 5.5 min (bands at 20 k-points) to 13 min (bands at 108 k-points) on 16 vCPUs, summing to 4.2 h.", "BoltzTraP2, band interpolation and Boltzmann transport, 5 runs (80 atoms): from 4 s (70 bands, 20 irreducible k-points) to 18 s (72 bands, 762 irreducible k-points) on 4 vCPUs (AMD EPYC), summing to 36 s.", "Together these used 67 vCPU-hours."]}}